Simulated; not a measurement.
{"material": "amorphous SiO₂/largely crystalline HfO₂ with an oxide layer of 75% Dy and 25% Cs", "family": "dipole layers between amorphous silica and largely crystalline hafnia", "design": {"dopant": "Dy", "codopant": "Cs", "share": 25}, "added_cations_1e14_per_cm2": {"Cs": 1.81, "Dy": 5.44}, "method": "Learned potentials made this structure. NEP89 quenched the two films, and PET-MAD relaxed them, and then, with every mass set to 25 u, melted the middle of the stack at 5000 K, held it at 3200 K for 4.5 ps, cooled it to 1400 K in 9 ps and then to 100 K, and relaxed it. r²SCAN in our DFT code at 500 eV (PAW, Γ point, dipole correction) then relaxed it for up to 12 steps, towards 0.12 eV/Å. Atoms tagged 0 stayed where the potentials put them, and those tagged 2 moved as one body. The undoped stacks' and crystalline oxides' values were calculated beforehand in our DFT code, with the same PAW files. A threshold shift is the vacuum step of a blank, which is the same stack with a layer of HfO₂, less this stack's. The learned potential is poor for open 4f shells, so it melted Y in place of Dy, and only the DFT relaxation tells the two apart. There Dy is trivalent, with its 4f electrons held in the core, so their levels are left out of the gap.", "check_against_measurements": "This method missed its check: for six elements, differences between mean shifts were 0.32 V off, where 0.25 was allowed and predicting no change gives 0.44. That supports a large change's direction, and not its size. The other quantities are unchecked. No measured shift was compared for Cs. Measured with Dy alone, in other stacks: about −0.25 V from a 1 nm cap, of which an unknown share reached the interface (Van Elshocht et al., Journal of Vacuum Science and Technology B 27, 209, 2009).", "limits": "There is no silicon channel, gate metal or fixed charge, and the layer was put at the interface by hand. The potentials have no explicit long-range electrostatics. PET-MAD's energies favour large dipoles more than r²SCAN's do, so it probably exaggerates differences between layers. The slab's free faces can set its gap. The melt's height is fixed by an assumed volume for each oxide, which the added thickness mostly repeats.", "note": "This is one small glass. Its step scatters from glass to glass by 0.6 to 1.2 V, depending on the layer, so only the mean of many is a prediction. A state's shares are as our DFT code divides it among the atoms, and another division would give other shares.", "caution": "Some of these results are doubtful; see the notes after them.", "zero_of_the_shifts": "The blank only adds HfO₂ to HfO₂, which should shift nothing, yet its vacuum step lies 0.26 ± 0.05 V from that of the stack with no layer, for an unknown cause. So the zero of these shifts is unsure by about that much, and those from the blank were mostly more negative than the measured ones.", "threshold_shift_of_all_cells_V": {"mean": -0.76, "standard_error": 0.079, "cells": 125, "mean_from_the_stack_with_no_layer": -0.489}, "r2SCAN": {"vacuum_step_hafnia_less_silica_eV": 0.011, "slab_gap_eV": 4.207, "highest_filled_state_shares": {"O": 0.95, "Si": 0.02, "Hf": 0.01, "Dy": 0.01, "Cs": 0.0}, "lowest_empty_state_shares": {"O": 0.64, "Si": 0.31, "Hf": 0.01, "Dy": 0.01, "Cs": 0.03}, "threshold_shift_V": -1.788, "largest_force_left_eV_per_angstrom": 0.114, "dopants": {"Cs": {"effective_coordination_number": 7.06, "oxygen_bond_angstrom": 3.159, "share_of_its_oxygens_on_Si": 0.61, "share_of_its_oxygens_on_Hf": 0.44}, "Dy": {"effective_coordination_number": 4.9, "oxygen_bond_angstrom": 2.231, "share_of_its_oxygens_on_Si": 0.46, "share_of_its_oxygens_on_Hf": 0.62}}, "Si_O_Si_bridges": 42, "oxygens_on_one_Si": 12, "O_O_bonds": 0}, "structure_from_the_learned_potentials": {"cell_angstrom": [10.5, 10.5, 30.0], "elements": "O O Si O Si Si Si O O O O Si O O O O O O O Si O Si O Si O Si Si O O Si O Si O O O O O Si O O Si O Si Si O O Si O O O O Si Si O O O Si O Si O O O O O O O O Si O Si Si O O O O O Hf O O Hf Hf Hf O O Hf O O O O O Hf O O Hf Hf Hf Hf O O O O O Hf O Hf O O O Hf O O O O O O O Hf Hf Hf Hf Hf O Hf Hf O O O O O O Hf O O Hf O O O Hf O O Hf O O O Dy O Cs O O O Dy O O O Dy O Dy Cs O Dy Dy O", "tags": "101011100100100101101010100100100100001110111010000001001110011101100010112121111111211222211212121111211221211222221111112121111111211112211111111111111111111111", "positions_angstrom": [[3.421, 1.336, 10.051], [4.858, 1.587, 7.688], [5.294, 7.11, 9.525], [4.294, 5.002, 6.766], [10.006, 3.476, 12.32], [3.386, 1.08, 11.661], [1.196, 10.278, 13.354], [9.667, 4.363, 6.171], [8.791, 8.791, 8.314], [0.883, 3.645, 13.12], [9.619, 6.216, 7.834], [8.195, 3.984, 6.792], [2.027, 0.228, 12.049], [8.882, 0.385, 5.22], [7.023, 5.058, 6.436], [9.949, 4.074, 10.699], [2.601, 3.229, 5.955], [5.858, 1.897, 13.621], [7.697, 2.716, 10.58], [2.325, 1.642, 6.056], [0.864, 1.027, 14.461], [7.65, 1.052, 6.065], [3.497, 7.787, 16.004], [9.894, 7.629, 8.571], [2.056, 9.155, 14.108], [5.708, 5.776, 7.023], [1.197, 8.036, 6.295], [10.091, 9.984, 13.2], [0.794, 8.129, 7.892], [0.125, 5.529, 6.74], [6.707, 7.92, 9.868], [8.999, 10.402, 8.32], [2.305, 1.253, 7.659], [4.892, 6.586, 11.027], [0.942, 1.291, 5.313], [7.701, 0.554, 7.617], [5.988, 5.991, 8.611], [3.509, 1.893, 8.566], [5.243, 7.546, 13.574], [7.36, 7.063, 12.176], [2.145, 7.8, 15.001], [0.524, 9.231, 5.442], [5.786, 6.545, 12.446], [6.069, 0.512, 12.784], [8.817, 4.25, 13.072], [8.339, 3.732, 8.388], [9.674, 0.536, 14.484], [3.242, 3.494, 8.575], [4.696, 9.592, 7.132], [5.389, 7.23, 6.362], [7.774, 2.646, 6.013], [4.857, 0.524, 6.43], [4.173, 8.086, 7.039], [7.734, 5.416, 10.32], [3.883, 7.493, 8.533], [3.593, 0.827, 5.447], [8.467, 4.022, 9.981], [3.365, 2.417, 12.522], [7.896, 6.999, 10.605], [1.544, 5.079, 7.4], [6.196, 0.616, 5.532], [9.698, 1.883, 11.964], [4.71, 0.177, 11.955], [9.457, 7.361, 10.172], [0.556, 6.672, 5.674], [9.106, 0.479, 9.82], [2.548, 6.563, 14.027], [10.387, 0.167, 5.8], [2.803, 8.039, 6.179], [2.924, 4.26, 7.17], [8.478, 1.348, 11.044], [10.269, 0.291, 7.41], [2.012, 2.723, 18.238], [8.437, 1.088, 21.928], [6.044, 4.552, 22.957], [7.454, 0.996, 18.418], [1.769, 6.299, 23.933], [4.989, 6.304, 21.504], [9.891, 2.758, 19.343], [1.582, 6.288, 20.139], [7.031, 6.354, 17.747], [3.228, 1.067, 17.947], [3.008, 4.505, 20.167], [8.414, 8.049, 22.033], [9.454, 1.05, 23.711], [4.97, 2.791, 21.513], [9.938, 9.737, 19.206], [6.042, 1.052, 22.964], [8.24, 2.8, 24.058], [3.098, 8.05, 23.895], [6.932, 6.305, 22.338], [6.321, 10.002, 14.001], [8.164, 4.621, 18.092], [1.769, 9.796, 23.937], [4.035, 8.054, 22.042], [6.932, 2.801, 22.339], [1.402, 2.761, 20.199], [8.238, 6.294, 24.054], [7.704, 6.29, 20.338], [6.704, 9.508, 16.53], [0.584, 8.041, 20.783], [5.497, 7.696, 18.505], [9.456, 4.551, 23.698], [2.065, 9.724, 18.202], [6.681, 3.052, 18.244], [3.094, 1.048, 23.884], [0.017, 2.792, 22.995], [3.53, 1.292, 15.935], [6.932, 9.802, 22.342], [8.475, 4.509, 21.969], [2.515, 6.327, 22.049], [8.238, 9.796, 24.064], [0.016, 6.298, 22.998], [0.016, 9.796, 23.007], [6.042, 8.052, 22.965], [0.729, 4.545, 24.771], [4.013, 4.547, 22.012], [3.994, 1.05, 22.009], [6.552, 9.575, 18.508], [9.06, 4.6, 19.962], [4.341, 6.049, 14.859], [8.037, 8.103, 18.407], [9.454, 8.05, 23.707], [9.095, 7.959, 20.141], [3.096, 4.552, 23.883], [3.077, 8.142, 20.131], [2.956, 1.007, 20.107], [2.511, 9.802, 22.071], [5.673, 4.851, 18.301], [4.777, 2.351, 18.226], [3.579, 8.164, 18.119], [5.001, 9.808, 21.458], [0.729, 1.05, 24.78], [8.949, 1.04, 19.931], [2.503, 6.381, 18.301], [6.712, 2.818, 16.235], [10.109, 6.385, 19.195], [1.768, 2.797, 23.932], [0.728, 8.045, 24.779], [7.55, 9.727, 20.376], [1.465, 9.803, 20.199], [0.527, 4.577, 20.662], [0.457, 0.992, 20.714], [2.479, 2.762, 22.056], [9.859, 8.533, 17.046], [4.637, 10.085, 18.063], [10.415, 4.782, 16.037], [5.603, 5.135, 13.276], [7.471, 2.933, 20.251], [5.936, 6.429, 16.013], [7.213, 3.442, 14.18], [7.352, 0.472, 11.787], [8.431, 6.994, 16.224], [9.351, 10.006, 15.673], [7.08, 8.156, 14.91], [0.863, 7.583, 15.906], [2.501, 2.723, 14.409], [2.142, 5.374, 11.1], [3.5, 4.394, 15.639], [3.611, 4.378, 18.012], [5.748, 0.865, 15.745], [8.662, 1.745, 14.454]]}, "structure_after_r2SCAN": {"cell_angstrom": [10.5, 10.5, 30.0], "elements": "O O Si O Si Si Si O O O O Si O O O O O O O Si O Si O Si O Si Si O O Si O Si O O O O O Si O O Si O Si Si O O Si O O O O Si Si O O O Si O Si O O O O O O O O Si O Si Si O O O O O Hf O O Hf Hf Hf O O Hf O O O O O Hf O O Hf Hf Hf Hf O O O O O Hf O Hf O O O Hf O O O O O O O Hf Hf Hf Hf Hf O Hf Hf O O O O O O Hf O O Hf O O O Hf O O Hf O O O Dy O Cs O O O Dy O O O Dy O Dy Cs O Dy Dy O", "tags": "101011100100100101101010100100100100001110111010000001001110011101100010112121111111211222211212121111211221211222221111112121111111211112211111111111111111111111", "positions_angstrom": [[3.41, 1.289, 10.015], [4.858, 1.587, 7.688], [5.289, 7.111, 9.515], [4.294, 5.002, 6.766], [9.988, 3.445, 12.28], [3.36, 0.985, 11.612], [1.112, 10.168, 13.226], [9.667, 4.363, 6.171], [8.791, 8.791, 8.314], [0.878, 3.587, 13.039], [9.619, 6.216, 7.834], [8.195, 3.984, 6.792], [1.984, 0.149, 11.954], [8.882, 0.385, 5.22], [7.023, 5.058, 6.436], [9.932, 4.049, 10.67], [2.601, 3.229, 5.955], [5.831, 1.798, 13.466], [7.668, 2.707, 10.567], [2.325, 1.642, 6.056], [0.746, 0.855, 14.382], [7.65, 1.052, 6.065], [3.357, 7.637, 15.839], [9.894, 7.629, 8.571], [1.949, 8.992, 13.92], [5.708, 5.776, 7.023], [1.197, 8.036, 6.295], [10.015, 9.9, 12.985], [0.794, 8.129, 7.892], [0.125, 5.529, 6.74], [6.7, 7.92, 9.856], [8.999, 10.402, 8.32], [2.305, 1.253, 7.659], [4.872, 6.55, 10.983], [0.942, 1.291, 5.313], [7.701, 0.554, 7.617], [5.988, 5.991, 8.611], [3.509, 1.893, 8.566], [5.176, 7.461, 13.508], [7.334, 7.037, 12.159], [2.033, 7.633, 14.809], [0.524, 9.231, 5.442], [5.764, 6.483, 12.393], [6.046, 0.407, 12.654], [8.811, 4.207, 13.052], [8.339, 3.732, 8.388], [9.551, 0.357, 14.329], [3.242, 3.494, 8.575], [4.696, 9.592, 7.132], [5.389, 7.23, 6.362], [7.774, 2.646, 6.013], [4.857, 0.524, 6.43], [4.173, 8.086, 7.039], [7.73, 5.414, 10.302], [3.883, 7.493, 8.533], [3.593, 0.827, 5.447], [8.449, 4.011, 9.98], [3.351, 2.307, 12.483], [7.888, 6.995, 10.598], [1.544, 5.079, 7.4], [6.196, 0.616, 5.532], [9.667, 1.859, 11.929], [4.679, 0.058, 11.843], [9.453, 7.361, 10.168], [0.556, 6.672, 5.674], [9.145, 0.501, 9.791], [2.491, 6.416, 13.838], [10.387, 0.167, 5.8], [2.803, 8.039, 6.179], [2.924, 4.26, 7.17], [8.456, 1.33, 11.005], [10.269, 0.291, 7.41], [1.844, 2.624, 17.997], [8.224, 0.996, 21.713], [5.824, 4.456, 22.736], [7.271, 0.895, 18.2], [1.549, 6.202, 23.713], [4.78, 6.208, 21.284], [9.723, 2.666, 19.12], [1.389, 6.195, 19.925], [6.878, 6.245, 17.659], [3.058, 0.955, 17.731], [2.795, 4.394, 19.955], [8.182, 7.93, 21.815], [9.234, 0.954, 23.491], [4.766, 2.694, 21.277], [9.773, 9.639, 18.994], [5.822, 0.956, 22.743], [8.02, 2.704, 23.837], [2.879, 7.954, 23.674], [6.712, 6.208, 22.118], [6.309, 9.903, 13.858], [7.993, 4.496, 17.905], [1.55, 9.7, 23.716], [3.824, 7.958, 21.834], [6.713, 2.705, 22.118], [1.217, 2.668, 19.965], [8.018, 6.198, 23.833], [7.499, 6.195, 20.07], [6.503, 9.392, 16.37], [0.385, 7.954, 20.592], [5.319, 7.602, 18.356], [9.236, 4.454, 23.478], [1.877, 9.606, 17.972], [6.502, 2.951, 18.074], [2.875, 0.952, 23.664], [-0.202, 2.696, 22.774], [3.434, 1.139, 15.729], [6.713, 9.706, 22.121], [8.246, 4.439, 21.749], [2.312, 6.227, 21.832], [8.018, 9.7, 23.844], [-0.203, 6.202, 22.777], [-0.204, 9.7, 22.786], [5.822, 7.956, 22.745], [0.509, 4.449, 24.551], [3.802, 4.448, 21.805], [3.78, 0.955, 21.796], [6.365, 9.473, 18.338], [8.881, 4.499, 19.765], [4.27, 5.931, 14.741], [7.864, 8.041, 18.214], [9.235, 7.954, 23.486], [8.911, 7.885, 19.944], [2.877, 4.456, 23.663], [2.867, 8.045, 19.923], [2.751, 0.914, 19.875], [2.31, 9.713, 21.851], [5.502, 4.739, 18.193], [4.606, 2.242, 17.999], [3.414, 8.069, 17.94], [4.8, 9.711, 21.219], [0.509, 0.954, 24.56], [8.767, 0.953, 19.723], [2.328, 6.279, 18.104], [6.575, 2.742, 16.063], [9.931, 6.307, 18.972], [1.548, 2.701, 23.711], [0.508, 7.948, 24.558], [7.39, 9.644, 20.181], [1.267, 9.712, 19.977], [0.329, 4.485, 20.458], [0.257, 0.902, 20.508], [2.276, 2.659, 21.834], [9.758, 8.34, 16.89], [4.452, 9.98, 17.917], [10.286, 4.616, 15.952], [5.601, 5.05, 13.166], [7.312, 2.815, 20.049], [5.82, 6.33, 15.911], [7.139, 3.353, 14.062], [7.321, 0.396, 11.646], [8.326, 6.841, 16.127], [9.157, 9.721, 15.406], [7.034, 8.058, 14.81], [0.725, 7.405, 15.667], [2.424, 2.615, 14.331], [2.059, 5.45, 11.031], [3.434, 4.273, 15.493], [3.45, 4.276, 17.832], [5.656, 0.771, 15.589], [8.564, 1.59, 14.351]]}, "notes_on_the_results": {"known_limit": "Where our DFT code holds a lanthanide's 4f shell in the core, it uses pslibrary's PAW files with an added f projector. That projector was set by agreement with VASP, so a repeat in VASP isn't wholly independent. "}, "run_times": ["melt and quench of 2 cells with the learned potential PET-MAD, 64 runs (162 atoms): 1,912 to 5,877 s each on 4 vCPUs (AMD EPYC, Intel Xeon).", "r²SCAN relaxation in our DFT code, 126 runs (162 atoms): 134 to 1,678 s each on 16 vCPUs (AMD EPYC, Intel Xeon).", "HSE06 single point in our DFT code, 4 runs (162 atoms): 499 to 772 s each on 16 vCPUs (AMD EPYC)."]}